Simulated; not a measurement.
{"formula": "Mg3Zr2Ti2", "space_group": "Cmmm", "property": "Bader charges", "method": {"name": "r²SCAN, with Bader's analysis of the density", "program": "our DFT code", "known_error": "In our tests on over 100 crystals, our DFT code's and VASP's mean charges of an element differed by 0.01 e in the median, and by about 0.3 e at most, in perchlorates, where our DFT code's match a calculation with all the electrons."}, "notes": ["Sites are numbered by element in the order of the structure's list, and are given only where an element's atoms differ by 0.05 e or more.", "A Bader charge is not an oxidation state: in a salt it's usually smaller, and in an alloy it also counts how the atoms share the space.", "Our own script averages the atoms' charges, and gives any maximum of the density on a bond between two like atoms of a non-metal or metalloid to those atoms.", "Electrons between the atoms, as in an electride, count as an atom's unless the density has a maximum there."], "structure": {"cell": {"a": 3.007, "b": 33.489, "c": 2.978}, "sites": [["Mg", "2a", 0, 0, 0], ["Mg", "4j", 0, 0.4277, 0.5], ["Zr", "4i", 0, 0.1487, 0], ["Ti", "4j", 0, 0.289, 0.5]], "relaxed_in": "r²SCAN", "starting_structure": "a calculated one from the Alexandria database"}, "values": {"mean_charges_e": {"Mg": 0.32, "Zr": -0.61, "Ti": 0.13}, "charges_of_unlike_sites_e": {"Mg1": -0.62, "Mg2": 0.79}, "mean_basin_volumes_Å3": {"Mg": 18.2, "Zr": 28.0, "Ti": 19.7}}, "ground_state": {"method": "r²SCAN", "program": "our DFT code", "energy_above_hull_meV_per_atom": 108, "magnetic_order": "none"}, "run_times": {"this_property": ["Our DFT code, r²SCAN single point with Bader charges (7 atoms, 576 k-points): 79 s on 4 vCPUs (Intel Xeon)."]}}